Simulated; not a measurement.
{"formula": "TiAs2O7", "space_group": "C2/c", "property": "Seebeck coefficient against doping and temperature", "of": {"carriers": "electrons"}, "method": {"name": "Boltzmann equation at a constant relaxation time, on r²SCAN's bands with spin–orbit coupling", "program": "The DFT code and BoltzTraP2 26.3.1", "known_error": "In our only tests with gaps over 1 eV in r²SCAN, on three oxides and TiCoSb, whose gaps reach 2.2 eV, it fell short of all 14 measured coefficients, typically by a third. Our checks add no k-points between the lines that a note describes, so a value can occasionally be off by several times what they show, above all where many bands cross near an edge, as in a supercell."}, "notes": ["Each mass is that of one parabolic band with as many electrons and the same conductivity or Seebeck coefficient.", "The values without an axis are for grains of all orientations side by side. In so low a symmetry the axes are the conductivity's principal ones, which are found anew at each doping and temperature.", "While one sign of carrier conducts, the coefficient depends on how the relaxation time changes with energy, and not on its length. The second set of values has scattering in proportion to the density of states, which in doped crystals missed measurements by more, nearly always falling short, and sometimes had the wrong sign.", "Doping only moves the Fermi level in the static crystal's bands, which is crude at 10²¹ per cm³. Phonon drag and polarons are left out, and whether the crystal can be so doped or so heated isn't calculated.", "The remaining notes are on the crystal's structure and ground state.", "In a wide-gap oxide of Ti, V, Nb, Ta, Mo or W, the gap in r²SCAN is typically 0 to 15% below the measured edge of absorption, by our tests."], "caution": "Some of these results are doubtful; see the notes after them.", "structure": {"cell": {"a": 6.903, "b": 7.973, "c": 9.459, "beta": 103.96}, "sites": [["Ti", "4a", 0, 0, 0], ["As", "8f", 0.1945, 0.3664, 0.1988], ["O", "4e", 0, 0.4716, 0.25], ["O", "8f", 0.1059, 0.1817, 0.13], ["O", "8f", 0.1296, 0.1607, 0.6466], ["O", "8f", 0.2408, 0.0086, 0.9228]], "relaxed_in": "r²SCAN", "starting_structure": "a measured one from the Crystallography Open Database"}, "values": {"net_doping_per_cm3": [1e+18, 1e+19, 1e+20, 1e+21], "seebeck_coefficient_microvolt_per_K": {"300 K": [-603, -407, -229, -97], "600 K": [-737, -539, -344, -167], "900 K": [-794, -596, -398, -207]}, "seebeck_coefficient_with_scattering_by_density_of_states_microvolt_per_K": {"300 K": [-497, -301, -120, -11], "600 K": [-627, -429, -235, -68], "900 K": [-703, -504, -308, -122]}, "seebeck_coefficient_by_axis_microvolt_per_K": {"best conducting": {"300 K": [-604, -408, -231, -105], "600 K": [-742, -544, -350, -172], "900 K": [-799, -601, -403, -211]}, "second": {"300 K": [-608, -411, -230, -83], "600 K": [-730, -531, -336, -158], "900 K": [-786, -588, -391, -199]}, "third": {"300 K": [-596, -400, -221, -93], "600 K": [-730, -532, -337, -162], "900 K": [-789, -591, -394, -203]}}, "conductivity_over_relaxation_time_1e18_per_ohm_m_s": {"300 K": [0.017, 0.16, 1.5, 11], "600 K": [0.0097, 0.097, 0.94, 7.6], "900 K": [0.0062, 0.062, 0.61, 5.4]}, "conductivity_over_relaxation_time_by_axis_1e18_per_ohm_m_s": {"best conducting": {"300 K": [0.027, 0.27, 2.5, 18], "600 K": [0.016, 0.16, 1.6, 13], "900 K": [0.011, 0.11, 1.1, 9.4]}, "second": {"300 K": [0.012, 0.12, 1.2, 8.0], "600 K": [0.0071, 0.071, 0.69, 5.4], "900 K": [0.0044, 0.044, 0.43, 3.7]}, "third": {"300 K": [0.01, 0.1, 0.95, 6.2], "600 K": [0.0057, 0.057, 0.55, 4.3], "900 K": [0.0036, 0.036, 0.35, 3.0]}}, "fermi_level_above_the_conduction_band_bottom_eV": {"300 K": [-0.11, -0.05, 0.02, 0.11], "600 K": [-0.31, -0.19, -0.07, 0.07], "900 K": [-0.54, -0.36, -0.18, 0.01]}, "conductivity_mass_in_electron_masses": {"300 K": [1.7, 1.7, 1.8, 2.6], "600 K": [2.9, 2.9, 3.0, 3.7], "900 K": [4.5, 4.5, 4.6, 5.2]}, "seebeck_mass_in_electron_masses": {"300 K": [2.3, 2.4, 2.6, 3.5], "600 K": [3.3, 3.3, 3.3, 3.6], "900 K": [3.4, 3.4, 3.4, 3.4]}, "highest_power_factor_over_relaxation_time_1e10_W_per_m_K2_s": {"300 K": 11, "600 K": 21, "900 K": 23}, "doping_at_that_power_factor_per_cm3": {"300 K": 5e+20, "600 K": 9e+20, "900 K": 1e+21}, "seebeck_coefficient_at_that_power_factor_microvolt_per_K": {"300 K": -132, "600 K": -172, "900 K": -207}, "gap_of_these_bands_eV": 3.28}, "ground_state": {"method": "r²SCAN", "program": "dft", "energy_above_hull_meV_per_atom": 0, "magnetic_order": "none"}, "notes_on_the_results": {"notes": ["The bands have a gap of 3.28 eV, against a gap of 3.28 eV without spin–orbit coupling.", "Within 0.3 eV of their bottom, the conduction bands have minima at the zone-boundary point k = (0, 1, 0) (one valley), at the zone-boundary point k = (0.5, 0.5, 0) (2 valleys, 0.06 eV higher), at the zone-boundary point k = (0.5, 0.5, 0) (2 valleys, 0.17 eV higher) and at Γ (one valley, 0.22 eV higher). Here k is in the reciprocal axes of the conventional cell. Valleys with a barrier of under 15 meV between them count as one. Where two bands cross, the interpolation can make the crossing look like a valley.", "The sums count the calculated bands' states within 1.2 eV of the band edges, with BoltzTraP2's limit on the Fermi function's argument (fd._FD_XMAX) set to 60. For the second set, our script finds the mean squared velocity at each energy in bins of 0.005 meV, on up to eight randomly shifted k-meshes.", "BoltzTraP2 interpolated the bands from 548 k-points that symmetry leaves distinct, and misses further points near the edges by about 1 meV. The crystal's lattice planes lie up to 9.2 Å apart, so each k-point near a band edge was put on a line of 12 across the zone, at right angles to those planes. As a check, the sums were repeated with lines of half as many, and with a Fourier series that is smoother from one line to the next, each time with other random shifts. That changes the given tables of Seebeck coefficients and conductivities by 1% or less, with a coefficient's size taken as at least 86 μV/K and at most 500.", "The highest power factor is sought among the dopings of 10¹⁷ to 10²¹ per cm³ that give the coefficient the carriers' own sign, and leave the Fermi level within 0.5 eV of the gap. At 900 K it is still rising at one of those limits."]}, "run_times": {"this_property": ["r²SCAN+SOC single point with band energies, 4 runs (20 atoms, 45 k-points): from 28 s (bands at 44 k-points) to 4.8 min (bands at 198 k-points) on 16 vCPUs, summing to 9.3 min.", "BoltzTraP2, band interpolation and Boltzmann transport, 3 runs (20 atoms, 20 bands): from 28 s (278 irreducible k-points) to 37 s (548 irreducible k-points) on 4 vCPUs (AMD EPYC), summing to 97 s.", "BoltzTraP2, band interpolation and search for valleys (20 atoms, 20 bands, 158 irreducible k-points): 3 s on 4 vCPUs (AMD EPYC).", "Together these used 2.6 vCPU-hours."]}}